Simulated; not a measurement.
{"formula": "Ta2Cr3Co", "space_group": "R-3m", "property": "magnetic ground state among collinear orders", "method": {"name": "r²SCAN", "program": "dft", "known_error": "On metals of V to Ni other than oxides and halides in our tests, it told rightly whether a magnet has a net moment or is an antiferromagnet in 82 of 96, made strong magnets' net moments 14% too large on average, and gave moments to 13 of 22 that have no magnetic order. Its competing phases and elements may have used any of our builds. Put on one zero, their energies agreed within 0.13 meV per atom in nine of ten, but about one magnetic run in fifty ended in another state."}, "notes": ["The moments are spins alone, and a site's is that within a sphere whose radius is about 0.4 of its atom's shortest bond.", "The values with spin–orbit coupling rest on a further run, with no atom moved and the spins started along c. All the others leave it out.", "Moments that are too large can reverse the polarisation's sign, as they do in iron.", "r²SCAN puts the magnetic metals Cr, Fe and Co too low in energy beside many of their compounds, so one that has been made can seem unstable, most of all where that element is among its competing phases.", "In our tests r²SCAN made most magnetic metals' net moments too large, a few by over half. A weak moment can be several times too large, and even a large one may not be real."], "caution": "Some of these results are doubtful; see the notes after them.", "structure": {"cell": {"a": 4.808, "c": 12.128}, "sites": [["Ta", "6c", 0, 0, 0.3762], ["Cr", "9d", 0.5, 0, 0.5], ["Co", "3a", 0, 0, 0]], "relaxed_in": "r²SCAN", "starting_structure": "a calculated one from the Alexandria database"}, "values": {"magnetic_order": "ferromagnetic", "kind_of_order_is_decided_in_this_method": true, "net_moment_μB_per_formula_unit": 3.39, "magnetisation_T": 0.49, "site_moments_μB": {"Cr": 0.59, "Co": 1.62}, "spin_polarisation_at_fermi_level_percent": -9, "with_spin_orbit": {"sizes_of_spin_moments_μB": {"Cr": 0.62, "Co": 1.63}, "net_spin_moment_μB_per_formula_unit": 3.48}, "without_it_on_the_same_k_points": {"sizes_of_spin_moments_μB": {"Cr": 0.63, "Co": 1.63}, "net_spin_moment_μB_per_formula_unit": 3.5}, "list_of_orders": [{"order": "parallel spins", "energy_meV_per_magnetic_atom": 0}, {"order": "spins opposed in none of the Cr–Cr pairs at 2.40 Å, all at 4.16 Å and 1/3 of the Co–Co pairs at 4.91 Å (0.7 μB on only 2/3 of the Cr)", "energy_meV_per_magnetic_atom": 13.1}, {"order": "spins opposed in 2/3 of the Cr–Cr pairs at 2.40 Å, 1/3 at 4.16 Å and 2/3 of the Co–Co pairs at 4.91 Å (0.9 μB on Cr)", "energy_meV_per_magnetic_atom": 30}]}, "ground_state": {"method": "r²SCAN", "program": "dft", "energy_above_hull_meV_per_atom": 112}, "notes_on_the_results": {"notes": ["By their coarse meshes of k-points, the list's energies can be several meV off.", "The polarisation is averaged over about 0.1 eV, and is negative since it favours the minority spin.", "This is the lowest state found from 15 collinear starts. The list's distances and energies, per Cr or Co atom, are from rougher runs with fewer k-points, on the structure relaxed from parallel spins. With the two compared states relaxed and with the full k-points, the best other state lies 10.5 meV per Cr or Co atom higher. The list leaves out further states, from +48 up."]}}